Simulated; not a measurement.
{"formula": "BaSr2Zn2Ga2", "space_group": "R-3m", "property": "relaxed structure and formation energy", "method": {"name": "r²SCAN+rVV10", "program": "dft", "known_error": "On layered crystals in our tests, it missed measured formation enthalpies by 0.08 eV per atom and volumes by 1.9% on average. Its competing phases and elements may have used any of our builds. Put on one zero, their energies agreed within 0.13 meV per atom in nine of ten, but about one magnetic run in fifty ended in another state."}, "notes": ["A learned potential took the relaxation's first steps, and DFT finished it. No distortion of lower symmetry was looked for, except any that an order of spins or orbitals brings, so the crystal may be unstable against one.", "The hull is built from a list of measured and predicted phases of these elements, in the same method. Most of those were relaxed by a learned potential and then loosely by DFT, which in a few left the potential's cell as it was.", "The states at the Fermi level are averaged over about 0.1 eV.", "Our list of phases has no other structure of this formula, so none was compared."], "caution": "Some of these results are doubtful; see the notes after them.", "structure": {"cell": {"a": 4.45, "c": 38.546}, "sites": [["Ba", "3a", 0, 0, 0], ["Sr", "6c", 0, 0, 0.1175], ["Zn", "6c", 0, 0, 0.3975], ["Ga", "6c", 0, 0, 0.2688]], "relaxed_in": "r²SCAN+rVV10", "before_relaxation": {"source": "a calculated one from the Alexandria database", "space_group": "R-3m", "cell": {"a": 4.601, "c": 36.857}, "sites": [["Ba", "3a", 0, 0, 0], ["Sr", "6c", 0, 0, 0.1187], ["Zn", "6c", 0, 0, 0.399], ["Ga", "6c", 0, 0, 0.2665]]}}, "values": {"formation_energy_eV_per_atom": -0.359, "energy_above_hull_meV_per_atom": 31, "cohesive_energy_eV_per_atom": 2.58, "band_gap_eV": 0.0, "states_at_fermi_level_per_eV_per_atom": 0.65, "unenhanced_sommerfeld_coefficient_mJ_per_K2_per_mol_of_atoms": 1.54, "density_g_per_cm3": 4.39, "volume_Å3_per_atom": 31.48, "magnetic_order": "ferromagnetic", "kind_of_order_is_decided_in_this_method": false, "net_moment_μB_per_formula_unit": 0.68, "dimensions_of_bonding": 2, "is_polar": false, "nearest_neighbours_Å": {"Zn–Ga": 2.57, "Sr–Ga": 3.28, "Ba–Zn": 3.57}, "neighbours": {"Ba": "6 Zn at 3.57 Å and 6 Ga at 3.58 Å", "Sr": "3 Ga at 3.28 Å and 3 Zn at 3.29 Å", "Zn": "3 Ga at 2.57 Å, 3 Sr at 3.29 Å and 3 Ba at 3.57 Å", "Ga": "3 Zn at 2.57 Å, 3 Sr at 3.28 Å and 3 Ba at 3.58 Å"}, "lowest_mixture_of_other_formulas": [{"formula": "Sr8Ga7", "space_group": "P2_13", "share_of_atoms": 0.395, "formation_energy_eV_per_atom": -0.483, "structure_is_from": "the Materials Project"}, {"formula": "SrZn2", "space_group": "Imma", "share_of_atoms": 0.225, "formation_energy_eV_per_atom": -0.238, "structure_is_from": "the Materials Project"}, {"formula": "Ba8Ga7", "space_group": "P2_13", "share_of_atoms": 0.217, "formation_energy_eV_per_atom": -0.475, "structure_is_from": "the Materials Project"}, {"formula": "BaZn5", "space_group": "Cmcm", "share_of_atoms": 0.163, "formation_energy_eV_per_atom": -0.259, "structure_is_from": "the Materials Project"}], "energy_above_that_mixture_meV_per_atom": 31}, "notes_on_the_results": {"notes": ["The strongest bonds, judged by their lengths, form layers, and the shortest contact between those is Sr–Sr at 4.58 Å.", "The formation energy is relative to bcc Ba, fcc Sr (ferromagnetic in r²SCAN+rVV10, unlike the real metal; the moments lower that metal by about 8 meV per Sr atom), hcp Zn and α-Ga.", "The magnetic order is undecided, since no order with opposed spins was tried. DFT often gives a metal weak moments that the real one lacks, so this one's may not be real."]}, "run_times": {"relaxation_and_ground_state": ["The learned potential PET-MAD, first guess at the structure, which DFT may not use (7 atoms): 11 s on 4 vCPUs (Intel Xeon).", "r²SCAN+rVV10 single point, 4 runs (7 atoms): from 7 s (169 k-points, light settings) to 17 s (169 k-points, spin-polarised, light settings) on 4 vCPUs (AMD EPYC), summing to 45 s.", "r²SCAN+rVV10 relaxation, 4 runs (7 atoms): from 12 s (196 k-points, 7 steps) to 34 s (432 k-points, spin-polarised, 6 steps) on 16 vCPUs (AMD EPYC), summing to 97 s.", "r²SCAN+rVV10 single point with band energies (7 atoms, 432 k-points, bands at 111 k-points, spin-polarised): 23 s on 16 vCPUs (AMD EPYC).", "Together these used 36 vCPU-minutes."]}}